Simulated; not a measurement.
{"formula": "BaGa2Se4", "space_group": "Cccm", "property": "point defect", "of": {"defect": "Er on Ba's site"}, "method": {"name": "HSE06 supercell at one k-point, with the atoms held where r²SCAN+rVV10 left them after a search in PBEsol, and corrected for its size, with the 4f electrons of Er held in the core, as many as Er³⁺ has", "program": "VASP 6.6.1, with our DFT code for the band gap and the permittivities, and pydefect 0.10.1 for the correction", "known_error": "This sort of defect wasn't checked systematically, but donors' levels deeper than 0.1 eV were 0.3 eV from measured ones on average, and anion vacancies' 0.5 eV; any level at which the 4f shell of Er gains or loses an electron is missing, and so is any charge that needs one."}, "notes": ["Charges from +1 to −1 were calculated, in a supercell of 56 atoms whose images lie 12.5 Å apart. There, at one mean-value k-point, away from Γ, VASP relaxed eleven defect structures with PBEsol, and then, with r²SCAN+rVV10, the best at each charge that the defect held. A relaxation stops, often at its first step in the second functional, once it is predicted to gain under 4 meV more in the first or 8 meV in the second, and that gain is counted. One that runs out of steps may have up to 50 meV left. The size correction (after Kumagai and Oba) uses a static permittivity of 8.0 to 10.9 by axis.", "Only the nearest neighbours are listed, so longer bonds may be left out.", "The remaining notes are on the crystal's structure and ground state.", "The gap in r²SCAN+rVV10 is typically 20 to 30% too narrow, by our tests."], "caution": "Some of these results are doubtful; see the notes after them.", "structure": {"cell": {"a": 6.269, "b": 11.285, "c": 11.334}, "sites": [["Ba", "4a", 0, 0, 0.25], ["Ga", "8l", 0.0007, 0.2573, 0], ["Se", "8k", 0.25, 0.25, 0.163], ["Se", "8l", 0.2405, 0.9131, 0]], "relaxed_in": "r²SCAN+rVV10", "starting_structure": "a calculated one from the Materials Project"}, "values": {"host_band_gap_eV": 2.81, "stable_charges": [1, 0], "transition_levels": [{"charges": "+1/0", "above_valence_band_eV": 2.75, "below_conduction_band_eV": 0.06, "kind": "shallow donor"}]}, "ground_state": {"method": "r²SCAN+rVV10", "program": "our DFT code", "energy_above_hull_meV_per_atom": 0, "magnetic_order": "none"}, "notes_on_the_results": {"notes": ["VASP then ran HSE06 on three of the defect's structures and on the perfect cell, with the atoms held. Those are the states that were stable in r²SCAN or might become so, and the hybrid hasn't tested any other charge. The valence-band top is the perfect cell's highest level, moved by r²SCAN's step from its k-point to the true top, and the gap of 2.8 eV is HSE06's by our DFT code.", "As the Fermi level rises through the gap, the defect's charge goes from +1 to 0. (+1/0) is shallow: no deeper state of its electron was found, and a hydrogen-like model with a calculated band mass of 0.37 free-electron masses binds it by roughly 0.062 eV. No negative state was found to be stable in the gap (though the crossing (+1/−1) lies only 0.13 eV inside the conduction band).", "Counting from the valence-band top, the study from r²SCAN+rVV10's energies, in the same gap, has (+1/0) shallow, about 0.062 eV from the conduction-band bottom by a hydrogen-like model.", "At a charge of +1, it has 8 Se at 3.08 to 3.15 Å and 4 Ga at 3.94 Å, where Ba had 8 Se at 3.37 Å and 4 Ga at 4.06 Å.", "The 4f electrons of Er are held in the core, so any band edge, level or trapping that they would bring is left out. At a charge of −1 the extra electrons spread widely from each of the search's usual starting structures that settled in PBEsol, whose conduction band lies too low. So four distorted starting structures were relaxed again at a k-point where that band lies 0.30 eV higher. None gave a settled structure with those electrons localised in the gap. A DX centre isn't ruled out.", "A shallow level's depth isn't the hybrid's own, since the model takes its mass and permittivity from the study in r²SCAN. HSE06 often makes so wide a gap too narrow, by a few tenths of an eV or, in the widest, by over 2 eV, so levels may lie further from one edge or both than is given, and one just inside the true gap may be missed."]}, "run_times": {"this_property": ["Our DFT code, r²SCAN single point, 2 runs (14 atoms): 8 s (24 k-points) and 24 s (108 k-points) on 4 vCPUs.", "Our DFT code, r²SCAN single point with band energies, 3 runs (14 atoms, 24 k-points): from 9 s (bands at 6 k-points) to 20 s (bands at 50 k-points) on 4 vCPUs, summing to 45 s.", "Our DFT code, HSE06 single point with band energies (14 atoms, 24 k-points, bands at 2 k-points): 2.6 min on 16 vCPUs (Intel Xeon).", "Our DFT code, r²SCAN single point with band energies (14 atoms, 75 k-points, bands at 4 k-points): 24 s on 4 vCPUs (Intel Xeon).", "Our DFT code, r²SCAN DFPT Γ-point phonons, permittivity and Born charges with their ground state (14 atoms, 48 k-points, further k-points of its own for the field's response): 2.1 min on 16 vCPUs (Intel Xeon).", "pydefect, finite-size charge corrections, 17 runs: 2 to 4 s each on 4 vCPUs, summing to 43 s.", "Its runs, timed or not, include those on the perfect crystal, and the semilocal search for the defect's structures."]}}